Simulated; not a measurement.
{"formula": "Zn4P6ON12", "space_group": "I-43m", "property": "phonon spectrum", "method": {"name": "harmonic phonons by finite displacements in r²SCAN", "program": "The DFT code for the forces and phonopy 4.13 for the interpolation, with our own scripts for the force constants and sums", "known_error": "In our tests of r²SCAN on insulators without moments, the highest optical frequency at Γ, without any longitudinal shift, was typically 1.3% from the measured one (91 crystals) and the entropy at 298 K 1.2% (62), with nine in ten within about 6 and 4%, but one soft polar mode was 30% too low."}, "notes": ["The force constants are from frozen waves at 5 distinct wavevectors, on a superlattice that is at least 16 Å across.", "The LO–TO splitting is from Born charges and ε∞ found by perturbation theory with r²SCAN.", "The optical frequencies at Γ are without the shift of the longitudinal modes.", "The sums over the modes are given whether or not the crystal survives to each temperature, and leave out anharmonicity and thermal expansion.", "An instability between the calculated wavevectors could be missed, as could a weak one to a uniform strain.", "The Debye temperature is that of a Debye spectrum with the same mean frequency, and can lie far from the usual one, which rests on the sound waves.", "The dispersion's lines are in the reciprocal axes of the conventional cell, and run from Γ up to the wave that doubles the primitive cell. A point with * is interpolated, which is least sure for the lowest branches, and can make a real mode imaginary. At ζ = 0 the longitudinal modes have their shift for that direction.", "The remaining notes are on the crystal's structure and ground state.", "The gap in r²SCAN is typically 20 to 30% too narrow, by our tests."], "structure": {"cell": {"a": 8.023}, "sites": [["Zn", "8c", 0.1483, 0.1483, 0.1483], ["P", "12d", 0.25, 0.5, 0], ["O", "2a", 0, 0, 0], ["N", "24g", 0.1374, 0.1374, 0.4015]], "relaxed_in": "r²SCAN", "starting_structure": "a calculated one from the Materials Project"}, "values": {"has_imaginary_modes": false, "highest_frequency_cm-1": 1156, "optical_frequencies_at_gamma_cm-1": [147, 147, 147, 158, 158, 158, 171, 171, 194, 194, 194, 222, 257, 257, 257, 287, 297, 297, 297, 372, 372, 372, 381, 381, 381, 402, 402, 437, 445, 445, 445, 502, 502, 502, 570, 570, 570, 582, 582, 582, 661, 661, 758, 758, 758, 761, 798, 798, 878, 878, 878, 934, 934, 934, 974, 1028, 1028, 1028, 1028, 1028, 1028, 1103, 1103, 1125, 1125, 1125], "highest_longitudinal_frequency_at_gamma_cm-1": 1156, "frequencies_at_zone_boundary_cm-1": {"N": [103, 121, 123, 128, 137, 148, 151, 159, 162, 168, 170, 184, 197, 201, 209, 247, 255, 279, 303, 307, 309, 319, 329, 346, 374, 379, 386, 399, 403, 408, 435, 446, 460, 466, 486, 491, 514, 516, 552, 574, 577, 584, 608, 663, 684, 747, 752, 766, 787, 807, 830, 856, 885, 887, 892, 945, 967, 995, 1000, 1016, 1025, 1037, 1042, 1090, 1104, 1125, 1132, 1134, 1153], "H": [122, 122, 122, 141, 141, 141, 158, 158, 158, 181, 181, 199, 199, 199, 234, 288, 288, 288, 296, 296, 330, 330, 330, 357, 357, 357, 380, 380, 380, 408, 408, 408, 468, 472, 472, 472, 533, 533, 557, 557, 557, 608, 608, 608, 724, 739, 739, 821, 821, 821, 836, 836, 836, 911, 925, 925, 925, 1006, 1006, 1006, 1037, 1037, 1037, 1067, 1122, 1122, 1146, 1146, 1146]}, "dispersion_cm-1": {"(ζ, 0, 0)": {"ζ = 0": [0, 0, 0, 147, 147, 147, 158, 158, 159, 171, 171, 194, 194, 209, 222, 257, 257, 257, 287, 297, 297, 298, 372, 372, 372, 381, 381, 398, 402, 402, 437, 445, 445, 453, 502, 502, 502, 570, 570, 574, 582, 582, 609, 661, 661, 758, 758, 758, 761, 798, 798, 878, 878, 907, 934, 934, 948, 974, 1028, 1028, 1028, 1028, 1028, 1103, 1103, 1125, 1125, 1125, 1156], "ζ = 1/2": [96, 96, 135, 145, 145, 149, 152, 152, 157, 164, 172, 194, 195, 195, 203, 249, 277, 277, 300, 306, 306, 321, 340, 357, 357, 383, 383, 384, 405, 411, 433, 453, 453, 468, 470, 470, 528, 551, 559, 559, 570, 599, 599, 632, 702, 744, 750, 785, 785, 810, 822, 858, 858, 904, 934, 934, 942, 987, 1013, 1013, 1032, 1036, 1036, 1083, 1110, 1129, 1134, 1134, 1152], "ζ = 1": [122, 122, 122, 141, 141, 141, 158, 158, 158, 181, 181, 199, 199, 199, 234, 288, 288, 288, 296, 296, 330, 330, 330, 357, 357, 357, 380, 380, 380, 408, 408, 408, 468, 472, 472, 472, 533, 533, 557, 557, 557, 608, 608, 608, 724, 739, 739, 821, 821, 821, 836, 836, 836, 911, 925, 925, 925, 1006, 1006, 1006, 1037, 1037, 1037, 1067, 1122, 1122, 1146, 1146, 1146]}, "(ζ, ζ, 0)": {"ζ = 0": [0, 0, 0, 147, 147, 147, 158, 158, 159, 171, 171, 194, 194, 209, 222, 257, 257, 257, 287, 297, 297, 298, 372, 372, 372, 381, 381, 398, 402, 402, 437, 445, 445, 453, 502, 502, 502, 570, 570, 574, 582, 582, 609, 661, 661, 758, 758, 758, 761, 798, 798, 878, 878, 907, 934, 934, 948, 974, 1028, 1028, 1028, 1028, 1028, 1103, 1103, 1125, 1125, 1125, 1156], "ζ = 1/4*": [60, 73, 119, 146, 147, 147, 148, 153, 157, 165, 169, 192, 194, 195, 220, 243, 257, 268, 296, 301, 306, 322, 342, 356, 376, 381, 388, 392, 404, 412, 422, 449, 457, 468, 484, 501, 501, 555, 559, 571, 574, 588, 608, 662, 674, 752, 756, 762, 771, 802, 813, 868, 877, 896, 919, 940, 959, 981, 1015, 1019, 1026, 1035, 1037, 1096, 1103, 1125, 1129, 1132, 1154], "ζ = 1/2": [103, 121, 123, 128, 137, 148, 151, 159, 162, 168, 170, 184, 197, 201, 209, 247, 255, 279, 303, 307, 309, 319, 329, 346, 374, 379, 386, 399, 403, 408, 435, 446, 460, 466, 486, 491, 514, 516, 552, 574, 577, 584, 608, 663, 684, 747, 752, 766, 787, 807, 830, 856, 885, 887, 892, 945, 967, 995, 1000, 1016, 1025, 1037, 1042, 1090, 1104, 1125, 1132, 1134, 1153]}, "(ζ, ζ, ζ)": {"ζ = 0": [0, 0, 0, 147, 147, 147, 158, 158, 159, 171, 171, 194, 194, 209, 222, 257, 257, 257, 287, 297, 297, 298, 372, 372, 372, 381, 381, 398, 402, 402, 437, 445, 445, 453, 502, 502, 502, 570, 570, 574, 582, 582, 609, 661, 661, 758, 758, 758, 761, 798, 798, 878, 878, 907, 934, 934, 948, 974, 1028, 1028, 1028, 1028, 1028, 1103, 1103, 1125, 1125, 1125, 1156], "ζ = 1/2": [120, 120, 120, 134, 134, 134, 137, 137, 174, 174, 174, 191, 191, 191, 221, 264, 264, 287, 287, 287, 295, 295, 332, 372, 381, 381, 381, 403, 403, 403, 442, 442, 442, 511, 511, 511, 511, 511, 511, 530, 576, 576, 663, 663, 663, 752, 752, 752, 806, 806, 806, 886, 886, 892, 892, 892, 996, 1003, 1003, 1003, 1017, 1042, 1042, 1103, 1103, 1103, 1141, 1141, 1141], "ζ = 1": [122, 122, 122, 141, 141, 141, 158, 158, 158, 181, 181, 199, 199, 199, 234, 288, 288, 288, 296, 296, 330, 330, 330, 357, 357, 357, 380, 380, 380, 408, 408, 408, 468, 472, 472, 472, 533, 533, 557, 557, 557, 608, 608, 608, 724, 739, 739, 821, 821, 821, 836, 836, 836, 911, 925, 925, 925, 1006, 1006, 1006, 1037, 1037, 1037, 1067, 1122, 1122, 1146, 1146, 1146]}}, "density_of_states": {"bin_width_cm-1": 100, "percent_of_modes": [1, 19, 8, 13, 11, 9, 4, 6, 7, 6, 9, 7]}, "mean_frequency_cm-1": 557, "mean_frequency_by_element_cm-1": {"Zn": 174, "P": 595, "O": 376, "N": 681}, "debye_temperature_of_the_mean_frequency_K": 1068, "widest_gap_cm-1": 25, "branch_groups": [{"branches": 45, "range_cm-1": [0, 724], "kinetic_energy_percent": {"N": 40, "Zn": 27, "P": 27}}, {"branches": 18, "range_cm-1": [739, 1042], "kinetic_energy_percent": {"N": 72, "P": 28}}, {"branches": 6, "range_cm-1": [1067, 1156], "kinetic_energy_percent": {"N": 83, "P": 17}}], "zero_point_energy_meV_per_atom": 103.6, "vibrational_free_energy_meV_per_atom": {"50 K": 104, "100 K": 103, "200 K": 97, "298 K": 87, "600 K": 26, "1000 K": -105}, "vibrational_entropy_J_per_K_mol_atoms": {"50 K": 0.5, "100 K": 2.5, "200 K": 7.8, "298 K": 12.8, "600 K": 25.4, "1000 K": 36.8}, "isochoric_heat_capacity_J_per_K_mol_atoms": {"50 K": 1.4, "100 K": 4.9, "200 K": 10.6, "298 K": 14.7, "600 K": 20.9, "1000 K": 23.3}, "isochoric_specific_heat_at_298_K_J_per_g_K": 0.535, "mean_on_site_force_constant_N_per_m": {"Zn": 140, "P": 796, "O": 137, "N": 463}, "rms_displacement_along_one_axis_at_298_K_Å": {"Zn": 0.072, "P": 0.052, "O": 0.072, "N": 0.065}, "rms_displacement_along_one_axis_at_0_K_Å": {"Zn": 0.041, "P": 0.036, "O": 0.055, "N": 0.049}}, "ground_state": {"method": "r²SCAN", "program": "dft", "energy_above_hull_meV_per_atom": 0, "magnetic_order": "none"}, "notes_on_the_results": {"notes": ["The zone's boundary is listed only where a wave doubles the cell. The softest mode there has 46% of its kinetic energy on Zn, 29% on P and 25% on N, and moves the atoms mostly across the wavevector."]}, "run_times": {"this_property": ["r²SCAN single point, 9 runs (23 atoms, 32 k-points): 10 to 17 s each on 4 vCPUs (AMD EPYC), summing to 2.2 min.", "r²SCAN single point, 38 runs: from 10 s (46 atoms, 16 k-points) to 32 s (92 atoms, 8 k-points) on 16 vCPUs (AMD EPYC), summing to 12 min.", "r²SCAN DFPT permittivity and Born charges with their ground state (23 atoms, 32 k-points, further k-points of its own for the field's response): 14 s on 16 vCPUs (AMD EPYC).", "phonopy, phonon spectrum and thermal properties from given force constants (23 atoms): 5 s on 4 vCPUs (AMD EPYC).", "phonopy, phonon density of states from given force constants (23 atoms): 3 s on 4 vCPUs (AMD EPYC).", "phonopy, phonon dispersion from given force constants (23 atoms): 2 s on 4 vCPUs (AMD EPYC).", "Together these used 3.3 vCPU-hours."]}}